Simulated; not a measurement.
{"formula": "Ba6Sr8Ca", "space_group": "R-3", "property": "orbital make-up of the electronic states", "method": {"name": "r²SCAN, with Löwdin's projections of the states", "program": "our DFT code", "known_error": "In our tests on 61 crystals, our DFT code and VASP agreed within 0.05 eV on a centre and 1 point on a share nine times in ten, but another choice of orbitals often changes a share by 10 to 60% of itself, and typically moves a centre by 0.1 eV, or by 0.3 for an early metal's d and 0.7 for a metal's p."}, "notes": ["Our DFT code projects the states on free atoms' orbitals, made orthogonal by Löwdin's method, and our own script averages over energy, so counts and shares are approximate.", "A shell's centre is the mean energy of the middle 80% of its filled states, over all its element's atoms, and its marks are the means around their 10% and 90% points. Its count includes its share of the bonds, so a formally empty shell has one too.", "Energies are from the valence-band top, and states are counted down to −17 eV. A shell may have gaps between its marks, so its centre is a mean and needn't be a level. Weight in a distant band can pull a mark far out, and the centre too.", "The shares of the highest filled and the lowest empty state are means over any states that are degenerate with them. Those within 0.3 eV can differ, since a flatter band nearby can outweigh that state.", "The rest of the states lies in shells that aren't named, such as most elements' outer s, or in no orbital, as between the atoms. Most metals' empty p shells aren't projected on, so their neighbours' counts and shares take in part of that weight.", "The empty d shells of Ba, Sr and Ca are projected on for the shares, and not for the counts.", "The d shells of Ba, Sr and Ca are wide enough to take in part of the neighbours' states, so their weight in the filled states can be too high.", "These states are calculated without spin–orbit coupling, which would split Ba 5p.", "The remaining notes are on the crystal's structure and ground state.", "r²SCAN can choose the wrong magnetic order, or give one to a crystal that really has none."], "caution": "The crystal's structure or ground state is in some doubt; see the notes after the results.", "values": {"filled_shells": {"Ba 5p": {"electrons_per_atom": 6.0, "centre_eV": -14.73, "lower_mark_eV": -14.9, "upper_mark_eV": -14.6}}, "shares_within_0.3_eV_of_the_valence_band_top_percent": {"Sr 4d": 41, "Ba 5d": 38, "Ca 3d": 3, "the rest": 18}, "shares_within_0.3_eV_of_the_conduction_band_bottom_percent": {"Ba 5d": 45, "Sr 4d": 35, "Ca 3d": 2, "the rest": 18}, "shares_of_the_highest_filled_state_percent": {"Ba 5d": 39, "Sr 4d": 35, "Ca 3d": 4, "the rest": 23}, "shares_of_the_lowest_empty_state_percent": {"Ba 5d": 40, "Sr 4d": 33, "Ca 3d": 4, "the rest": 23}}, "structure": {"cell": {"a": 10.907, "c": 26.48}, "sites": [["Ba", "18f", 0.0221, 0.2522, 0.7097], ["Sr", "6c", 0, 0, 0.4243], ["Sr", "18f", 0.0541, 0.8012, 0.1331], ["Ca", "3a", 0, 0, 0]], "relaxed_in": "r²SCAN", "starting_structure": "a calculated one from the Alexandria database"}, "ground_state": {"method": "r²SCAN", "program": "our DFT code", "energy_above_hull_meV_per_atom": 29, "magnetic_order": "antiferromagnetic"}, "notes_on_the_results": {"notes": ["The highest energy at which Ba 5p holds most of the states is −14.61 eV, and the next band begins 11.30 eV above that.", "The remaining notes are on the crystal's structure and ground state.", "In r²SCAN, a gap as narrow as this crystal's is often half the real one, or less."]}, "run_times": {"this_property": ["Our DFT code, r²SCAN single point with density of states, 2 runs (15 atoms, 4×4×4 k-mesh, 7×7×7 k-mesh for the density of states, spin-polarised): 18 to 21 min each on 16 vCPUs (AMD EPYC).", "Of these, the runs added for the analysis of the shells (methods run: r²SCAN) used 4.8 vCPU-hours.", "Of these, the runs added for the analysis of the band edges (methods run: r²SCAN) used 5.5 vCPU-hours.", "A calculation may also rest on runs that weren't added for it."]}}